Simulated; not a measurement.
{"formula": "Sr2V2O4(SeO3)3", "space_group": "P2_1/c", "property": "electric field gradients and quadrupole couplings", "method": {"name": "r²SCAN", "program": "dft", "known_error": "In our tests on 74 crystals, 83 quadrupole couplings of various elements lay typically 10% from the measured ones, and within 25% four times in five, though small ones can be far off."}, "notes": ["The gradients are for atoms at rest. Vzz is the tensor's principal value of largest size. A coupling is the size of eQVzz/h, for the isotope's tabulated quadrupole moment Q (Stone, IAEA, INDC(NDS)-0833, 2021). A site's number counts its element's sites in the structure's order.", "The remaining notes are on the crystal's structure and ground state.", "In our tests on thirteen oxides of pentavalent V, the gap in r²SCAN was from 13% narrower than the measured one to 30% wider, and more often wider."], "caution": "Some of these results are doubtful; see the notes after them.", "values": {"sites": {"Sr1": {"Vzz_1e21_V_per_m2": 2.83, "asymmetry": 0.95, "isotope": "87Sr", "quadrupole_coupling_size_MHz": 20.9, "highest_NQR_line_MHz": 3.21}, "Sr2": {"Vzz_1e21_V_per_m2": -2.56, "asymmetry": 0.5, "isotope": "87Sr", "quadrupole_coupling_size_MHz": 18.9, "highest_NQR_line_MHz": 3.08}, "V1": {"Vzz_1e21_V_per_m2": 4.0, "asymmetry": 0.97, "isotope": "51V", "quadrupole_coupling_size_MHz": 5.03, "highest_NQR_line_MHz": 0.968}, "V2": {"Vzz_1e21_V_per_m2": -7.1, "asymmetry": 0.31, "Vzz_axis": "at 34° to its shortest bond (to O)", "isotope": "51V", "quadrupole_coupling_size_MHz": 8.93, "highest_NQR_line_MHz": 1.9}, "Se1": {"Vzz_1e21_V_per_m2": -35.4, "asymmetry": 0.13}, "Se2": {"Vzz_1e21_V_per_m2": -37.0, "asymmetry": 0.27}, "Se3": {"Vzz_1e21_V_per_m2": -37.1, "asymmetry": 0.31}, "O1": {"Vzz_1e21_V_per_m2": 13.5, "asymmetry": 0.2, "isotope": "17O", "quadrupole_coupling_size_MHz": 8.34, "highest_NQR_line_MHz": 2.48}, "O2": {"Vzz_1e21_V_per_m2": -4.2, "asymmetry": 0.79, "isotope": "17O", "quadrupole_coupling_size_MHz": 2.6, "highest_NQR_line_MHz": 0.711}, "O3": {"Vzz_1e21_V_per_m2": 13.5, "asymmetry": 0.38, "isotope": "17O", "quadrupole_coupling_size_MHz": 8.35, "highest_NQR_line_MHz": 2.44}, "O4": {"Vzz_1e21_V_per_m2": 14.2, "asymmetry": 0.3, "isotope": "17O", "quadrupole_coupling_size_MHz": 8.77, "highest_NQR_line_MHz": 2.59}, "O5": {"Vzz_1e21_V_per_m2": 12.2, "asymmetry": 0.55, "isotope": "17O", "quadrupole_coupling_size_MHz": 7.58, "highest_NQR_line_MHz": 2.16}, "O6": {"Vzz_1e21_V_per_m2": 13.9, "asymmetry": 0.18, "isotope": "17O", "quadrupole_coupling_size_MHz": 8.63, "highest_NQR_line_MHz": 2.57}, "O7": {"Vzz_1e21_V_per_m2": -3.41, "asymmetry": 0.96, "isotope": "17O", "quadrupole_coupling_size_MHz": 2.11, "highest_NQR_line_MHz": 0.562}, "O8": {"Vzz_1e21_V_per_m2": 13.6, "asymmetry": 0.26, "isotope": "17O", "quadrupole_coupling_size_MHz": 8.4, "highest_NQR_line_MHz": 2.49}, "O9": {"Vzz_1e21_V_per_m2": 3.15, "asymmetry": 0.2, "isotope": "17O", "quadrupole_coupling_size_MHz": 1.95, "highest_NQR_line_MHz": 0.58}, "O10": {"Vzz_1e21_V_per_m2": 14.3, "asymmetry": 0.42, "isotope": "17O", "quadrupole_coupling_size_MHz": 8.83, "highest_NQR_line_MHz": 2.57}, "O11": {"Vzz_1e21_V_per_m2": 13.3, "asymmetry": 0.1, "isotope": "17O", "quadrupole_coupling_size_MHz": 8.24, "highest_NQR_line_MHz": 2.47}, "O12": {"Vzz_1e21_V_per_m2": 13.2, "asymmetry": 0.38, "isotope": "17O", "quadrupole_coupling_size_MHz": 8.19, "highest_NQR_line_MHz": 2.39}, "O13": {"Vzz_1e21_V_per_m2": 3.3, "asymmetry": 0.49, "isotope": "17O", "quadrupole_coupling_size_MHz": 2.04, "highest_NQR_line_MHz": 0.587}}}, "structure": {"cell": {"a": 14.836, "b": 9.741, "c": 8.42, "beta": 96.82}, "sites": [["Sr", "4e", 0.0409, 0.183, 0.1443], ["Sr", "4e", 0.3522, 0.2198, 0.5934], ["V", "4e", 0.1349, 0.5061, 0.0415], ["V", "4e", 0.4167, 0.5552, 0.4032], ["Se", "4e", 0.1463, 0.6757, 0.7096], ["Se", "4e", 0.2121, 0.0399, 0.9049], ["Se", "4e", 0.4189, 0.5442, 0.7984], ["O", "4e", 0.0624, 0.5903, 0.5996], ["O", "4e", 0.0684, 0.1087, 0.44], ["O", "4e", 0.1087, 0.6607, 0.8965], ["O", "4e", 0.1118, 0.656, 0.1958], ["O", "4e", 0.1374, 0.0992, 0.7404], ["O", "4e", 0.192, 0.1539, 0.0445], ["O", "4e", 0.2379, 0.0195, 0.5061], ["O", "4e", 0.3124, 0.1045, 0.8541], ["O", "4e", 0.3515, 0.6666, 0.3081], ["O", "4e", 0.3654, 0.5587, 0.6056], ["O", "4e", 0.3982, 0.1201, 0.3348], ["O", "4e", 0.4658, 0.0438, 0.7272], ["O", "4e", 0.485, 0.132, 0.0335]], "relaxed_in": "r²SCAN", "starting_structure": "a measured one from the Crystallography Open Database"}, "ground_state": {"method": "r²SCAN", "program": "dft", "energy_above_hull_meV_per_atom": 0, "magnetic_order": "none"}, "notes_on_the_results": {"notes": ["By Löwdin's projections, V1's d orbitals hold 3.24 electrons, and dxy + dx²−y² − (dxz + dyz)/2 − dz² is +0.22, with z along the axis of Vzz; V2's d orbitals hold 3.26 electrons, and dxy + dx²−y² − (dxz + dyz)/2 − dz² is −0.25, with z along the axis of Vzz. These counts move charge from anions to cations, so they compare only between sites with like neighbours, and to about 0.03 electron. A positive imbalance makes Vzz more positive, but uneven p orbitals, which aren't counted, often outweigh it.", "Where the asymmetry is near 1, Vzz's sign and axis say little."]}, "run_times": {"this_property": ["r²SCAN single point with electric field gradients (80 atoms, 36 k-points): 78 s on 16 vCPUs (AMD EPYC).", "r²SCAN single point (80 atoms, 36 k-points): 98 s on 16 vCPUs (AMD EPYC).", "Together these used 47 vCPU-minutes."]}}